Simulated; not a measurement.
{"formula": "CaCoGe2O6", "space_group": "C2/c", "property": "band gap and magnetic moments under pressure", "method": {"name": "r²SCAN+U (U = 2.3 eV on Co), from cells of slightly less and more volume with the shape and atoms relaxed, at 0 K", "program": "dft", "known_error": "In our tests of r²SCAN on nine mostly stiff crystals without moments, the gap's dE/d ln V was on average 1.0 eV from the measured one and its dE/dP 7 meV per GPa, though a soft crystal's error per GPa can be many times that, and those tests say nothing of a magnet's slopes."}, "notes": ["The remaining notes are on the crystal's structure and ground state.", "In our tests on oxides, the gap in r²SCAN with a U missed measured ones by 0.5 eV on average, and was about as often too wide as too narrow.", "r²SCAN+U can choose the wrong magnetic order, or give one to a crystal that really has none."], "caution": "Some of these results are doubtful; see the notes after them.", "values": {"gap_slope_with_pressure_meV_per_GPa": -8.7, "gap_slope_with_log_volume_eV": 0.91, "least_direct_gap_slope_with_log_volume_eV": 0.91, "log_moment_slope_with_log_volume": 0.01, "hydrostatic_bulk_modulus_GPa": 105}, "structure": {"cell": {"a": 10.163, "b": 8.946, "c": 5.452, "beta": 105.04}, "sites": [["Ca", "4e", 0, 0.1964, 0.25], ["Co", "4e", 0, 0.5907, 0.25], ["Ge", "8f", 0.2154, 0.0984, 0.7717], ["O", "8f", 0.1089, 0.4072, 0.1362], ["O", "8f", 0.1367, 0.2631, 0.6553], ["O", "8f", 0.1413, 0.0293, 0.0144]], "relaxed_in": "r²SCAN+U (U = 2.3 eV on Co)", "starting_structure": "a calculated one from the Materials Project"}, "ground_state": {"method": "r²SCAN+U", "program": "dft", "energy_above_hull_meV_per_atom": 0, "band_gap_eV": 2.62, "magnetic_order": "antiferromagnetic"}, "notes_on_the_results": {"notes": ["With 2% less and more volume (steps of 0.02 in ln V), and the shape and atoms relaxed, in the same magnetic order, the pressure changes by +2.21 and −1.99 GPa, which is a bulk modulus of 105 GPa. Each 1% of volume changes a by 0.27%, b by 0.48% and c by 0.34%, and the angles too.", "The r²SCAN+U gap changes by −17 meV when squeezed and by +20 meV when stretched, so dE/d ln V is 0.91 eV and dE/dP is −8.7 meV per GPa.", "The gap stays direct, so the least direct gap has nearly the same slope.", "The integral of the spin density's size, which is 0.30 μB per atom, changes by −0.03% when squeezed and by +0.02% when stretched, so d ln m/d ln V is 0.01.", "A slope of under 1 eV in the volume is within the method's error, so even its sign is unsure."]}, "run_times": {"this_property": ["r²SCAN+U relaxation in a fixed cell, 9 runs (40 atoms, 84 k-points, spin-polarised): from 55 s (2 steps) to 4.4 min (5 steps) on 16 vCPUs (AMD EPYC), summing to 15 min.", "r²SCAN+U single point with band energies, 3 runs (40 atoms, 84 k-points, bands at 56 k-points, spin-polarised): 59 to 79 s each on 16 vCPUs (AMD EPYC), summing to 3.5 min.", "Together these used 5.1 vCPU-hours."]}}